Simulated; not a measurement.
{"formula": "BaBeF4", "space_group": "Pnma", "property": "band gap", "method": {"name": "HSE06, without phonons or spin–orbit coupling, but for the values that name the coupling", "program": "dft"}, "notes": ["HSE06's band edges were sought on its k-mesh, at points where the ground state's bands lie at or near their edges, and where its own levels pointed to a narrower gap. So a place that symmetry doesn't fix is usually taken from those bands, and is only rough.", "Coordinates of k are in the reciprocal axes of the conventional cell."], "values": {"band_gap_eV": 10.05, "gap_type": "indirect, but nearly direct", "valence_top_at": "near k = (0, 0, 0.33)", "conduction_bottom_at": "Γ", "least_direct_gap_eV": 10.07, "least_direct_gap_at": "Γ", "band_gap_with_spin_orbit_eV": 10.05}, "structure": {"cell": {"a": 8.874, "b": 5.261, "c": 7.042}, "sites": [["Ba", "4c", 0.1874, 0.25, 0.1544], ["Be", "4c", 0.0539, 0.25, 0.6937], ["F", "4c", 0.1738, 0.25, 0.5361], ["F", "4c", 0.389, 0.25, 0.8715], ["F", "8d", 0.08, 0.0121, 0.8211]], "relaxed_in": "r²SCAN", "starting_structure": "a measured one from the Crystallography Open Database"}, "ground_state": {"method": "r²SCAN", "program": "dft", "energy_above_hull_meV_per_atom": 0, "band_gap_eV": 8.7, "magnetic_order": "none"}, "notes_on_the_results": {"notes": ["At their nearest, the two edges' k-points lie 0.30 Å⁻¹ apart.", "Spin–orbit coupling doesn't change the gap in r²SCAN on this structure, and so is taken not to change HSE06's."], "on_the_method": {"known_error": "In our tests on 19 halides to which it gave over 6 eV, HSE06 was 2 eV narrower than the measured gap on average."}}, "run_times": {"this_property": ["HSE06 single point with band energies (24 atoms, 24 k-points, bands at 4 k-points): 30 s on 16 vCPUs (AMD EPYC).", "r²SCAN+SOC single point with band energies (24 atoms, 36 k-points, with a search for the band edges over many further k-points): 17 s on 16 vCPUs (AMD EPYC).", "Together these used 13 vCPU-minutes.", "Of these, the runs added for a study of the band edges with spin–orbit coupling (methods run: r²SCAN+SOC) used 4.5 vCPU-minutes.", "A calculation may also rest on runs that weren't added for it."]}}